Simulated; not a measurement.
{"formula": "Y2PdAuGa4", "space_group": "Amm2", "property": "Mössbauer parameters", "of": {"nucleus": "197Au"}, "method": {"name": "r²SCAN", "program": "dft", "known_error": "Those of linear gold(I) were 11 to 38% too small, and those of square-planar gold(III) up to 1.9 mm/s off, most of all where the measured one is near zero."}, "notes": ["Spin–orbit coupling is left out, which can move the gradients at and beside Au. In our tests it moved some heavy elements' by next to nothing, and Bi's in Bi₂Se₃ by over half.", "The line was fitted to shifts from −1.47 to +2.45 mm/s, so one outside that range may be further off."], "values": {"sites": {"Au": {"isomer_shift_mm_per_s": null, "quadrupole_splitting_mm_per_s": 0.88, "Vzz_1e21_V_per_m2": 8.11, "asymmetry": 0.35, "Vzz_axis": "along a"}}}, "structure": {"cell": {"a": 6.585, "b": 4.447, "c": 10.182}, "sites": [["Y", "2a", 0, 0, 0], ["Y", "2b", 0.5, 0, 0.1786], ["Pd", "2a", 0, 0, 0.2901], ["Au", "2b", 0.5, 0, 0.8863], ["Ga", "4c", 0.1932, 0, 0.7117], ["Ga", "4c", 0.2983, 0, 0.4637]], "relaxed_in": "r²SCAN", "starting_structure": "a calculated one from the Open Quantum Materials Database"}, "ground_state": {"method": "r²SCAN", "program": "dft", "energy_above_hull_meV_per_atom": 7, "magnetic_order": "none"}, "notes_on_the_results": {"notes": ["The parameters are for atoms at rest. Velocities are for the γ ray of 77.3 keV. The splitting has the sign of eQVzz, for the ground level's tabulated quadrupole moment Q of +547 mb (Stone, IAEA, INDC(NDS)-0833, 2021).", "At Au the isomer shift comes out as +3.74 mm/s.", "By Löwdin's projections in the DFT code, Au's d orbitals hold 9.49 electrons, and dxy + dx²−y² − (dxz + dyz)/2 − dz² is 0.00, with z along the axis of Vzz. These counts move charge from anions to cations, so they compare only between sites with like neighbours, and to about 0.03 electron. A positive imbalance makes Vzz more positive, but uneven p orbitals, which aren't counted, often outweigh it.", "The isomer shift is against a source in Pt, from the density at the nucleus by a straight line that is fitted to the measured shifts of 12 sites. It misses those by nearly a fifth of their range, so the shift isn't given as a value."]}, "run_times": {"this_property": ["r²SCAN single point with electric field gradients (8 atoms, 2,560 k-points): 95 s on 4 vCPUs (Intel Xeon).", "r²SCAN single point with electric field gradients on a coarser k-mesh as a check (8 atoms, 1,350 k-points): 1.9 min on 4 vCPUs (Intel Xeon).", "r²SCAN single point (8 atoms, 600 k-points): 50 s on 4 vCPUs (AMD EPYC).", "Together these used 17 vCPU-minutes."]}}